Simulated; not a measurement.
{"material": "amorphous Pr₀.₉Sc₀.₁O₁.₅ on GaN", "family": "amorphous insulators on GaN and silicon carbide", "design": {"channel": "GaN", "host": "Pr", "guest": "Sc", "share": 0.1, "nitrogen": 0}, "what": "one cell of amorphous Pr₀.₉Sc₀.₁O₁.₅", "formula": "Pr34Sc4O57", "method": "Quenched from the melt with the learned potential PET-MAD, which also gave the vibrations, and relaxed with its cell in r²SCAN (our DFT code). The gap with vibrations is from one snapshot, so its difference from the gap at rest is noisy. A gap is at Γ. It passes over one filled level for every 20 anions, and up to as many empty ones that are spread over fewer than ten atoms. The optical permittivity is from r²SCAN in VASP.", "check_against_measurements": {"summary": "Barriers for holes were compared with 18 photoemission values from three groups, mostly of simple oxides on GaN. A change of insulator within one group's values was 0.63 eV off, against 1.03 eV for predicting no change, but among the metal oxides alone it was hardly better than predicting no change. Barriers for electrons failed the same check (1.6 eV off, no better than no change), and oxynitrides, the interface's own dipole and the other properties are unchecked.", "properties": {"barrier for holes": {"bar": "missed, with an error in a change of 0.63 eV, where 0.5 was allowed and predicting no change gives 1.03", "least_change_taken_as_resolved": "0.65 eV"}}, "failed": {"barrier for electrons": "an error in a change of 1.63 eV, against a bar of 0.50 and 1.60 for predicting no change"}}, "known_limit": "Against 12 measured cases on GaN and SiC, ten of this method's conduction edges were within about 0.8 eV, as often high as low. MgO's was about 3 eV too low, and that of an oxide of Al and Ti 1.5 eV too high. So a change in the barrier for electrons between insulators was no better than predicting none. Where our DFT code holds a lanthanide's 4f shell in the core, it uses pslibrary's PAW files with an added f projector. That projector was set by agreement with VASP, so a repeat in VASP isn't wholly independent.", "caveats": ["The learned potential treated Pr as La. DFT has Pr with its 4f shell in the core, so the edges leave out any 4f levels.", "By our own rule, a cell is partly crystallised if its cations' strongest Bragg peak is over half a perfect crystal's. Glassy ones have 0.15 to 0.4 of it, and some lie between.", "The hybrid's gaps of these glasses can miss those of real films by about 2 eV either way. Silica's is 9.9 eV against a measured 8.9 (Afanas'ev and Stesmans, 2000), and MgO's barriers on GaN are 2.3 eV for holes and 0.1 for electrons, against a measured 1.2 and 2.8 (Supardan and colleagues, 2019)."], "quench_ps": 14.1, "partly_crystallised": false, "density_g_cm3": 6.116, "optical_permittivity_zz": 4.195, "gap_ev": {"r2scan": 3.311, "hse06": 4.248, "dielectric_dependent_pbe0": 4.892, "dielectric_dependent_pbe0_with_vibrations": 4.728}, "cations": {"Pr": {"anions_around": 6.353, "median_bond_angstrom": 2.437}, "Sc": {"anions_around": 5.25, "median_bond_angstrom": 2.112}}, "largest_force_left_ev_angstrom": 0.062, "structure_from_learned_potential": {"lattice_angstrom": [[11.834, 0.0, 0.0], [0.0, 11.834, 0.0], [0.0, 0.0, 11.834]], "sites_fractional": [["Pr", 0.0114, 0.4953, 0.5425], ["Pr", 0.7603, 0.8994, 0.1937], ["O", 0.8697, 0.0184, 0.3276], ["Pr", 0.2456, 0.8301, 0.6672], ["O", 0.3569, 0.4612, 0.8655], ["O", 0.2091, 0.3265, 0.1226], ["O", 0.0307, 0.2164, 0.3126], ["Pr", 0.7673, 0.1727, 0.9783], ["O", 0.1829, 0.7342, 0.472], ["Pr", 0.4955, 0.0691, 0.1512], ["O", 0.0962, 0.0675, 0.9768], ["O", 0.0545, 0.818, 0.7318], ["Pr", 0.3644, 0.6478, 0.9507], ["O", 0.8777, 0.4025, 0.6501], ["O", 0.1067, 0.5459, 0.9496], ["O", 0.4589, 0.9316, 0.2776], ["O", 0.7776, 0.8889, 0.785], ["O", 0.5266, 0.9627, 0.671], ["O", 0.9078, 0.666, 0.4914], ["Sc", 0.7276, 0.1054, 0.3787], ["Pr", 0.9492, 0.6735, 0.0866], ["O", 0.3408, 0.2871, 0.4453], ["Pr", 0.9996, 0.0661, 0.173], ["O", 0.4996, 0.7517, 0.8559], ["Pr", 0.7141, 0.3451, 0.558], ["O", 0.8178, 0.169, 0.5291], ["Pr", 0.5277, 0.2769, 0.8043], ["O", 0.2355, 0.6693, 0.7986], ["O", 0.9036, 0.4806, 0.1274], ["Sc", 0.0673, 0.6895, 0.8465], ["Pr", 0.7205, 0.044, 0.6694], ["Pr", 0.221, 0.9173, 0.0301], ["Pr", 0.974, 0.252, 0.7358], ["Pr", 0.4499, 0.1101, 0.5415], ["O", 0.4726, 0.5374, 0.0984], ["O", 0.3499, 0.9396, 0.5116], ["O", 0.1119, 0.9811, 0.3973], ["Pr", 0.0016, 0.1073, 0.492], ["O", 0.9519, 0.8153, 0.219], ["O", 0.1367, 0.3284, 0.8316], ["O", 0.2327, 0.4746, 0.6194], ["Pr", 0.277, 0.8852, 0.3403], ["Pr", 0.2285, 0.2193, 0.281], ["Pr", 0.2294, 0.1421, 0.8374], ["O", 0.3317, 0.7732, 0.1029], ["O", 0.8898, 0.6886, 0.8863], ["O", 0.6205, 0.0196, 0.4691], ["Pr", 0.0408, 0.3689, 0.022], ["O", 0.91, 0.2274, 0.1101], ["O", 0.6711, 0.2688, 0.3686], ["O", 0.0813, 0.0846, 0.7164], ["O", 0.6656, 0.5913, 0.8838], ["O", 0.8543, 0.1185, 0.8074], ["Pr", 0.6676, 0.5004, 0.0642], ["Pr", 0.6977, 0.7795, 0.926], ["Sc", 0.1963, 0.4892, 0.7949], ["O", 0.2305, 0.0368, 0.1948], ["O", 0.4072, 0.7068, 0.6061], ["O", 0.0747, 0.8049, 0.9807], ["O", 0.6202, 0.1105, 0.851], ["O", 0.7474, 0.7051, 0.1011], ["Pr", 0.3248, 0.6003, 0.4787], ["Pr", 0.3868, 0.3483, 0.0408], ["Pr", 0.7272, 0.6072, 0.4128], ["Pr", 0.5226, 0.38, 0.3293], ["Sc", 0.2507, 0.3122, 0.5857], ["O", 0.5927, 0.2074, 0.6327], ["O", 0.0885, 0.2889, 0.5569], ["O", 0.8572, 0.4465, 0.425], ["O", 0.6599, 0.7751, 0.3353], ["O", 0.3972, 0.1576, 0.9544], ["O", 0.5802, 0.9019, 0.0556], ["O", 0.2922, 0.9423, 0.8392], ["O", 0.6756, 0.0847, 0.2099], ["Pr", 0.8308, 0.5027, 0.8108], ["Pr", 0.9702, 0.9638, 0.8576], ["Pr", 0.8529, 0.3441, 0.2664], ["Pr", 0.4896, 0.9601, 0.8577], ["O", 0.6743, 0.7005, 0.5985], ["O", 0.4242, 0.2503, 0.2121], ["O", 0.6045, 0.3244, 0.9972], ["O", 0.8806, 0.3414, 0.8979], ["O", 0.3487, 0.2134, 0.6874], ["O", 0.4135, 0.7179, 0.3598], ["Pr", 0.867, 0.7634, 0.6625], ["Pr", 0.5495, 0.6001, 0.7081], ["O", 0.8922, 0.9224, 0.56], ["Pr", 0.5081, 0.7502, 0.1943], ["O", 0.559, 0.4956, 0.4861], ["Pr", 0.9876, 0.8298, 0.4084], ["Pr", 0.5377, 0.8362, 0.494], ["O", 0.6445, 0.4248, 0.7277], ["O", 0.6759, 0.479, 0.258], ["O", 0.0219, 0.565, 0.7261], ["O", 0.8557, 0.9902, 0.0388]]}, "structure_after_r2scan": {"lattice_angstrom": [[11.429, 0.09, -0.004], [0.09, 11.791, 0.275], [-0.004, 0.275, 11.859]], "sites_fractional": [["Pr", 0.0154, 0.5107, 0.5408], ["Pr", 0.7619, 0.9046, 0.1876], ["O", 0.8678, 0.0137, 0.3234], ["Pr", 0.2547, 0.8383, 0.6745], ["O", 0.3765, 0.4554, 0.8545], ["O", 0.2028, 0.3145, 0.121], ["O", 0.0352, 0.2085, 0.3208], ["Pr", 0.7664, 0.1752, 0.9794], ["O", 0.1701, 0.7073, 0.4404], ["Pr", 0.4922, 0.0606, 0.1519], ["O", 0.0973, 0.0606, 0.9768], ["O", 0.0536, 0.8172, 0.7291], ["Pr", 0.3348, 0.6325, 0.9825], ["O", 0.8698, 0.4108, 0.6394], ["O", 0.1346, 0.5497, 0.9631], ["O", 0.4694, 0.9196, 0.2829], ["O", 0.7683, 0.8959, 0.7933], ["O", 0.5273, 0.9638, 0.6712], ["O", 0.9007, 0.6744, 0.5066], ["Sc", 0.7279, 0.1135, 0.3658], ["Pr", 0.9548, 0.6782, 0.0879], ["O", 0.3333, 0.2747, 0.4411], ["Pr", 0.0069, 0.0606, 0.1705], ["O", 0.4843, 0.7447, 0.8825], ["Pr", 0.7071, 0.3519, 0.544], ["O", 0.8172, 0.1792, 0.5108], ["Pr", 0.526, 0.2873, 0.7923], ["O", 0.2451, 0.6629, 0.7936], ["O", 0.8997, 0.4819, 0.1263], ["Sc", 0.0708, 0.6855, 0.8435], ["Pr", 0.7202, 0.0541, 0.6659], ["Pr", 0.2338, 0.9142, 0.0284], ["Pr", 0.9743, 0.266, 0.7351], ["Pr", 0.4438, 0.1092, 0.5433], ["O", 0.452, 0.5071, 0.1061], ["O", 0.348, 0.9374, 0.507], ["O", 0.113, 0.9706, 0.4056], ["Pr", 0.0063, 0.1007, 0.5032], ["O", 0.966, 0.8251, 0.2102], ["O", 0.1395, 0.328, 0.8385], ["O", 0.2346, 0.4706, 0.6169], ["Pr", 0.2773, 0.8674, 0.3369], ["Pr", 0.2352, 0.2038, 0.2793], ["Pr", 0.2278, 0.1408, 0.84], ["O", 0.3293, 0.7626, 0.127], ["O", 0.8899, 0.6848, 0.8852], ["O", 0.6132, 0.035, 0.4608], ["Pr", 0.0384, 0.3735, 0.0172], ["O", 0.9163, 0.2299, 0.1105], ["O", 0.6865, 0.2908, 0.339], ["O", 0.0841, 0.0891, 0.7088], ["O", 0.6604, 0.5819, 0.9013], ["O", 0.8559, 0.1265, 0.8014], ["Pr", 0.6809, 0.4882, 0.0711], ["Pr", 0.692, 0.7727, 0.9299], ["Sc", 0.2067, 0.4884, 0.7886], ["O", 0.2324, 0.0236, 0.1941], ["O", 0.4038, 0.713, 0.61], ["O", 0.0893, 0.796, 0.9747], ["O", 0.619, 0.1186, 0.8471], ["O", 0.7538, 0.7125, 0.1043], ["Pr", 0.3374, 0.5961, 0.4855], ["Pr", 0.39, 0.335, 0.0368], ["Pr", 0.7152, 0.6108, 0.4264], ["Pr", 0.5158, 0.3939, 0.3084], ["Sc", 0.2472, 0.3093, 0.5811], ["O", 0.5915, 0.2153, 0.6248], ["O", 0.0802, 0.2945, 0.5551], ["O", 0.8637, 0.4671, 0.4123], ["O", 0.6846, 0.7859, 0.344], ["O", 0.3916, 0.1225, 0.9672], ["O", 0.5821, 0.9013, 0.0529], ["O", 0.2921, 0.9431, 0.8339], ["O", 0.68, 0.0926, 0.1957], ["Pr", 0.8185, 0.5076, 0.797], ["Pr", 0.9695, 0.9654, 0.8558], ["Pr", 0.8829, 0.3367, 0.2781], ["Pr", 0.4951, 0.9658, 0.8623], ["O", 0.6659, 0.6944, 0.6173], ["O", 0.4287, 0.242, 0.2116], ["O", 0.6033, 0.3191, 0.0001], ["O", 0.8714, 0.3493, 0.8954], ["O", 0.3489, 0.2156, 0.6912], ["O", 0.4372, 0.7132, 0.3705], ["Pr", 0.8569, 0.7736, 0.6671], ["Pr", 0.522, 0.6066, 0.7412], ["O", 0.8812, 0.9353, 0.5633], ["Pr", 0.5257, 0.7354, 0.2014], ["O", 0.541, 0.4806, 0.4764], ["Pr", 0.9755, 0.8318, 0.4039], ["Pr", 0.541, 0.843, 0.4924], ["O", 0.6356, 0.4352, 0.7203], ["O", 0.6331, 0.5462, 0.2522], ["O", 0.0293, 0.5514, 0.7371], ["O", 0.8613, 0.9926, 0.0329]]}, "run_times": ["r²SCAN and HSE06 on the channel's crystal in our DFT code (4 atoms): 11 s on 16 vCPUs (Intel Xeon).", "melt, quench and vibrations of the glass with PET-MAD, 6 runs (95 atoms): 1,530 to 3,794 s each on 4 vCPUs (AMD EPYC).", "r²SCAN relaxation of the glass in our DFT code, 6 runs (95 atoms): 206 to 412 s each on 16 vCPUs (AMD EPYC).", "levels of the glass in our DFT code, once with HSE06 and twice with dielectric-dependent PBE0, 6 runs (95 atoms): 290 to 715 s each on 16 vCPUs (AMD EPYC, Intel Xeon).", "melt and quench of the insulator on the channel with PET-MAD, 10 runs (277 atoms): 721 to 3,593 s each on 16 vCPUs (AMD EPYC, Intel Xeon).", "r²SCAN relaxation of the stack in our DFT code, 10 runs (367 atoms): 725 to 1,431 s each on 16 vCPUs (Intel Xeon)."]}